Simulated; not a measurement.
{"series": "Knocking O, kicked with any ligands of its own, off bare cubic TaN(100), along the normal, after a modification (6 in the cell, or 7.8 per nm²)", "what_changes": "the modifier, and with it the site", "about": "These values are gathered from the members' own records, and the series may have further members that aren't given here. A pair of members is compared in the methods that have both. The methods disagree on it if two put it in opposite orders, each by more than any stated margin, and it's otherwise too close to tell if one is within that margin. Signs are counted likewise. A percentage is null where the mean size is within the margin. Agreement between methods doesn't show that they're right.", "quantities": [{"quantity": "the least kick that takes it off, in eV", "methods_and_checks": ["Molecular dynamics in r²SCAN in VASP, on few k-points, with each threshold found to within 3%. Where surfaces are compared, each has one site, chosen for its few bonds to the host, and beside a foreign atom if any is. It needn't be the easiest site. A group's atoms all get the same velocity, and the threshold for a recoil of just one of them could be quite different. A sample was searched again in other functionals. Three thresholds in r²SCAN were checked against electron-beam damage. A threshold's largest part is the energy to free an atom, which was checked by 24 elements' cohesive energies, without zero-point or spin–orbit terms. In r²SCAN those are a mean of 0.36 eV (6%) off, and the differences between elements 0.51 eV (25%), of which 94% have the right sign. The three thresholds meet the marks that were set beforehand, and those differences miss theirs, of 20%. Neither check has a surface of this sort, so it's unchecked."], "members": [{"member": "N replaced by O: O from atom 56, with 2 bonds to Ta", "r²SCAN": 9.03}, {"member": "added O: O from atom 65, with 2 bonds to Ta", "note": "Its own record lists doubts.", "r²SCAN": 10.5}]}, {"quantity": "the frozen removal energy, in eV", "methods_and_checks": ["In VASP, on few k-points. The energy to take the kicked atoms far away with every atom frozen, theirs and the slab's, as single points on the r²SCAN structure. The slab and the free atoms are each neutral, and each the lowest that a few starting spins led to. The other methods start from r²SCAN's electronic states, and only rVV10 has long-range dispersion. Nothing relaxes, so it's more than a desorption energy. It can't be measured."], "members": [{"member": "N replaced by O: O from atom 56, with 2 bonds to Ta", "r²SCAN": 8.71, "r²SCAN+rVV10": 8.8, "PBEsol": 9.12, "RPBE": 8.18}, {"member": "added O: O from atom 65, with 2 bonds to Ta", "note": "Its own record lists doubts.", "r²SCAN": 9.46, "r²SCAN+rVV10": 9.59, "PBEsol": 9.85, "RPBE": 8.89}], "agreement": {"margin": 0.1, "all methods": {"on_each_member's_sign": {"agree": 2, "disagree": 0}, "on_each_pair's_order": {"agree": 1, "disagree": 0}}, "r²SCAN+rVV10 against r²SCAN": {"on_each_member's_sign": {"agree": 2, "disagree": 0}, "on_each_pair's_order": {"agree": 1, "disagree": 0}, "mean_difference": 0.11, "mean_absolute_difference_as_percent_of_the_mean_size": 1.2, "mean_absolute_difference_in_changes_between_members_as_percent_of_their_mean_size": 5.3}, "PBEsol against r²SCAN": {"on_each_member's_sign": {"agree": 2, "disagree": 0}, "on_each_pair's_order": {"agree": 1, "disagree": 0}, "mean_difference": 0.4, "mean_absolute_difference_as_percent_of_the_mean_size": 4.4, "mean_absolute_difference_in_changes_between_members_as_percent_of_their_mean_size": 2.7}, "RPBE against r²SCAN": {"on_each_member's_sign": {"agree": 2, "disagree": 0}, "on_each_pair's_order": {"agree": 1, "disagree": 0}, "mean_difference": -0.55, "mean_absolute_difference_as_percent_of_the_mean_size": 6.1, "mean_absolute_difference_in_changes_between_members_as_percent_of_their_mean_size": 5.3}}}]}